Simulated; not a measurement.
{"formula": "MnFeCo2", "space_group": "P4/mmm", "property": "magnetic ground state among collinear orders", "method": {"name": "r²SCAN", "program": "dft", "known_error": "On metals of V to Ni other than oxides and halides in our tests, it told rightly whether a magnet has a net moment or is an antiferromagnet in 82 of 96, made strong magnets' net moments 14% too large on average, and gave moments to 13 of 22 that have no magnetic order. Its competing phases and elements may have used one too. Put on one zero, their energies agreed within 0.13 meV per atom in nine of ten, but about one magnetic run in fifty ended in another state."}, "notes": ["The moments are spins alone, and a site's is that within a sphere whose radius is about 0.4 of its atom's shortest bond.", "The polarisation is averaged over about 0.1 eV.", "Moments that are too large can reverse the polarisation's sign, as they do in iron.", "r²SCAN puts the magnetic metals Cr, Fe and Co too low in energy beside many of their compounds, so one that has been made can seem unstable, most of all where that element is among its competing phases.", "In our tests r²SCAN made most magnetic metals' net moments too large, a few by over half. A weak moment can be several times too large, and even a large one may not be real."], "caution": "Some of these results are doubtful; see the notes after them.", "structure": {"cell": {"a": 4.023, "c": 2.838}, "sites": [["Mn", "1a", 0, 0, 0], ["Fe", "1c", 0.5, 0.5, 0], ["Co", "2e", 0, 0.5, 0.5]], "relaxed_in": "r²SCAN", "starting_structure": "a calculated one from the Alexandria database"}, "values": {"magnetic_order": "ferromagnetic", "kind_of_order_is_decided_in_this_method": true, "net_moment_μB_per_formula_unit": 9.07, "magnetisation_T": 2.3, "site_moments_μB": {"Mn": 3.12, "Fe": 3.02, "Co": 1.69}, "spin_polarisation_at_fermi_level_percent": 46, "list_of_orders": [{"order": "parallel spins", "energy_meV_per_magnetic_atom": 0}, {"order": "spins opposed in 1/4 of the Co–Mn pairs at 2.46 Å, none of the Mn–Mn pairs at 2.84 Å and 1/3 of the Co–Co pairs at 2.84 Å", "energy_meV_per_magnetic_atom": 213}, {"order": "spins opposed in half of the Co–Mn pairs at 2.46 Å, all of the Mn–Mn pairs at 2.84 Å and 1/3 of the Co–Co pairs at 2.84 Å", "energy_meV_per_magnetic_atom": 300}, {"order": "Fe and Co opposed to Mn (spins opposed in all of the Co–Mn pairs at 2.46 Å, none of the Mn–Mn pairs at 2.84 Å and none of the Co–Co pairs at 2.84 Å) (1.3 μB on Co)", "energy_meV_per_magnetic_atom": 338}, {"order": "Fe opposed to Mn and Co (1.2 μB on Co)", "energy_meV_per_magnetic_atom": 440}]}, "ground_state": {"method": "r²SCAN", "program": "dft", "energy_above_hull_meV_per_atom": 15}, "notes_on_the_results": {"notes": ["By their coarse meshes of k-points, the list's energies can be several meV off.", "This is the lowest state found from 12 collinear starts. The list's distances and energies, per Mn or Fe or Co atom, are from rougher runs with fewer k-points, on the structure relaxed from parallel spins. With the two compared states relaxed and with the full k-points, the best other state lies 191 meV per Mn or Fe or Co atom higher. The list leaves out further states, from +340 up."]}}